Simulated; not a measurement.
{"formula": "ZnAlAsSe", "space_group": "R3m", "property": "point defect", "of": {"defect": "C on As's site"}, "method": {"name": "DD-RSH-CAM supercell at one k-point, with the atoms held where r²SCAN left them after a search in PBEsol, and corrected for its size", "program": "VASP 6.6.1, with our DFT code for the band gap and the permittivities, and pydefect 0.10.1 for the correction", "known_error": "Four deep acceptors' levels were 0.4 to 1.2 eV deeper than measured."}, "notes": ["Charges from +1 to −1 were calculated, in a supercell of 48 atoms whose images lie 10.6 Å apart. There, at one mean-value k-point, away from Γ, VASP relaxed six defect structures with PBEsol, and then, with r²SCAN, the best at each charge that the defect held. A relaxation stops, often at its first step in the second functional, once it is predicted to gain under 4 meV more in the first or 8 meV in the second, and that gain is counted. One that runs out of steps may have up to 50 meV left. The size correction (after Kumagai and Oba) uses a static permittivity of 10.0.", "Only the nearest neighbours are listed, so longer bonds may be left out.", "A shallow level's depth isn't the hybrid's own, since the model takes its mass and permittivity from the study in r²SCAN.", "The remaining notes are on the crystal's structure and ground state.", "The gap in r²SCAN is typically 20 to 30% too narrow, by our tests."], "caution": "Some of these results are doubtful; see the notes after them.", "structure": {"cell": {"a": 4.011, "c": 19.629}, "sites": [["Zn", "3a", 0, 0, 0], ["Al", "3a", 0, 0, 0.496], ["As", "3a", 0, 0, 0.1234], ["Se", "3a", 0, 0, 0.6205]], "relaxed_in": "r²SCAN", "starting_structure": "a calculated one, made by putting other elements into a structure from the Materials Project or the Crystallography Open Database and relaxing it with the learned potential PET-OMat"}, "values": {"host_band_gap_eV": 2.83, "stable_charges": [0, -1], "transition_levels": [{"charges": "0/-1", "above_valence_band_eV": 0.08, "below_conduction_band_eV": 2.76, "kind": "shallow acceptor"}]}, "ground_state": {"method": "r²SCAN", "program": "our DFT code", "energy_above_hull_meV_per_atom": 1, "magnetic_order": "none"}, "notes_on_the_results": {"notes": ["VASP then ran DD-RSH-CAM on two of the defect's structures and on the perfect cell, with the atoms held. Those are the states that were stable in r²SCAN or might become so, and the hybrid hasn't tested any other charge. The valence-band top is the perfect cell's highest level, moved by r²SCAN's step from its k-point to the true top, and the gap of 2.8 eV is DD-RSH-CAM's by our DFT code. DD-RSH-CAM's share of exact exchange falls from 100% at short range to 14% at long range, which is the inverse of the crystal's electronic permittivity, and is half way between at 0.4 Å.", "As the Fermi level rises through the gap, the defect's charge goes from 0 to −1. (0/−1) is shallow: no deeper state of its hole was found, and a hydrogen-like model with a calculated band mass of 0.58 free-electron masses binds it by roughly 0.079 eV. No positive state was found to be stable in the gap.", "Counting from the valence-band top, the study from r²SCAN's energies, in HSE06's gap of 2.4 eV, has (0/−1) shallow, about 0.079 eV from the valence-band top by a hydrogen-like model.", "At a charge of −1, it has 3 Al at 2.00 Å and 1 Zn at 2.03 Å, where As had 1 Zn at 2.42 Å and 3 Al at 2.44 Å.", "In DD-RSH-CAM some of the charge is in a band at a charge of 0, so that state is left out.", "These further numbers aren't settled. A state at a charge of 0 isn't counted, since some of the charge is in a band. If it is counted, then by DD-RSH-CAM's own states, at 0 and −1, (0/−1) lies 0.33 eV above the valence-band top. The energy of so spread a hole depends on the cell. At its one k-point, the perfect crystal's highest filled level lies 0.16 eV below the valence-band top, and the hole gains up to 0.24 eV by exchange with itself."]}, "run_times": {"this_property": ["Our DFT code, r²SCAN DFPT permittivity and Born charges with their ground state (4 atoms, 196 k-points, further k-points of its own for the field's response): 26 s on 4 vCPUs (Intel Xeon 6975P-C).", "Our DFT code, RPA@r²SCAN dielectric matrix at one q-point with its ground state (4 atoms, 4 k-points, 818 empty bands, 150 eV screening cutoff): 7 s on 4 vCPUs (AMD EPYC).", "Our DFT code, DD-RSH-CAM single point (4 atoms, 108 k-points): 12 s on 16 vCPUs (AMD EPYC).", "Our DFT code, r²SCAN single point (4 atoms, 108 k-points): 3 s on 4 vCPUs (AMD EPYC 9R45).", "Our DFT code, HSE06 single point (4 atoms, 108 k-points): 9 s on 16 vCPUs (AMD EPYC).", "Our DFT code, r²SCAN single point with band energies (4 atoms, 196 k-points, bands at 4 k-points): 8 s on 4 vCPUs (AMD EPYC).", "Our DFT code, r²SCAN DFPT Γ-point phonons, permittivity and Born charges with their ground state (4 atoms, 196 k-points, further k-points of its own for the field's response): 57 s on 4 vCPUs (Intel Xeon 6975P-C).", "pydefect, finite-size charge corrections, 6 runs: 2 to 3 s each on 4 vCPUs (AMD EPYC), summing to 13 s.", "Its runs, timed or not, include those on the perfect crystal, and the semilocal search for the defect's structures."]}}